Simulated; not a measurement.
{"formula": "Ba3YZn4", "space_group": "P4/mmm", "property": "relaxed structure and formation energy", "method": {"name": "r²SCAN", "program": "dft", "known_error": "On alloys and other crystals with few anions or none in our tests, it missed measured formation enthalpies by 0.05 eV per atom and volumes by 1.5% on average. Its competing phases and elements may have used any of our builds. Put on one zero, their energies agreed within 0.13 meV per atom in nine of ten, but about one magnetic run in fifty ended in another state."}, "notes": ["The hull is built from a list of measured and predicted phases of these elements, in the same method. Most of those were relaxed by a learned potential and then loosely by DFT, which in a few left the potential's cell as it was.", "In our tests the cohesive energies of 22 transition metals missed by 0.4 eV per atom on average, and a compound carries its elements' errors in proportion.", "The states at the Fermi level are averaged over about 0.1 eV.", "A label such as Ba1 counts that element's sites, in the structure's order.", "The formation energy is relative to bcc Ba, hcp Y (ferromagnetic in r²SCAN, unlike the real metal; the moments lower that metal by about 40 meV per Y atom) and hcp Zn.", "Our list of phases has no other structure of this formula, so none was compared."], "caution": "Some of these results are doubtful; see the notes after them.", "structure": {"cell": {"a": 3.905, "c": 15.957}, "sites": [["Ba", "1a", 0, 0, 0], ["Ba", "2g", 0, 0, 0.2651], ["Y", "1b", 0, 0, 0.5], ["Zn", "2h", 0.5, 0.5, 0.1296], ["Zn", "2h", 0.5, 0.5, 0.4123]], "relaxed_in": "r²SCAN", "before_relaxation": {"source": "a guess, made by putting other elements into a known structure and scaling its cell", "space_group": "P4/mmm", "cell": {"a": 3.954, "c": 15.779}, "sites": [["Ba", "1a", 0, 0, 0], ["Ba", "2g", 0, 0, 0.2534], ["Y", "1b", 0, 0, 0.5], ["Zn", "2h", 0.5, 0.5, 0.1264], ["Zn", "2h", 0.5, 0.5, 0.385]]}}, "values": {"formation_energy_eV_per_atom": -0.191, "energy_above_hull_meV_per_atom": 86, "cohesive_energy_eV_per_atom": 2.21, "band_gap_eV": 0.0, "states_at_fermi_level_per_eV_per_atom": 0.62, "unenhanced_sommerfeld_coefficient_mJ_per_K2_per_mol_of_atoms": 1.46, "density_g_per_cm3": 5.2, "volume_Å3_per_atom": 30.41, "magnetic_order": "none", "dimensions_of_bonding": 3, "is_polar": false, "nearest_neighbours_Å": {"Zn–Zn": 2.8, "Y–Zn": 3.1, "Ba–Zn": 3.45}, "neighbours": {"Ba1": "8 Zn at 3.45 Å and 4 Ba at 3.90 Å", "Ba2": "8 Zn (4 at 3.51 and 4 at 3.62 Å), 1 Y at 3.75 Å and 4 Ba at 3.90 Å", "Y": "8 Zn at 3.10 Å and 2 Ba at 3.75 Å", "Zn1": "8 Ba (4 at 3.45 and 4 at 3.51 Å)", "Zn2": "1 Zn at 2.80 Å, 4 Y at 3.10 Å and 4 Ba at 3.62 Å"}, "shortest_distances_of_other_pairs_Å": {"Y–Y": 3.9}, "lowest_mixture_of_other_formulas": [{"formula": "Ba2Zn", "space_group": "I4/mmm", "share_of_atoms": 0.5, "formation_energy_eV_per_atom": -0.149, "structure_is_from": "the Materials Project"}, {"formula": "YZn2", "space_group": "Imma", "share_of_atoms": 0.25, "formation_energy_eV_per_atom": -0.453, "structure_is_by_analogy": true}, {"formula": "BaYZn4", "space_group": "P6/mmm", "share_of_atoms": 0.25, "formation_energy_eV_per_atom": -0.357, "structure_is_by_analogy": true}], "energy_above_that_mixture_meV_per_atom": 86}, "notes_on_the_results": {"notes": ["DFT reaches this structure both by itself and after a learned potential has taken the relaxation's first steps. No distortion of lower symmetry was looked for, except any that an order of spins or orbitals brings, so the crystal may be unstable against one.", "The crystal's relaxation moved far from the starting structure.", "No lower state came from starting with parallel spins. The first, coarse run had moments, which died in the relaxation."]}, "run_times": {"relaxation_and_ground_state": ["The learned potential PET-MAD, first guess at the structure, which DFT may not use (8 atoms): 16 s on 4 vCPUs (AMD EPYC).", "r²SCAN single point, 6 runs (8 atoms): from 10 s (243 k-points, light settings) to 20 s (392 k-points) on 4 vCPUs (AMD EPYC), summing to 88 s.", "r²SCAN relaxation, 2 runs (8 atoms, 196 k-points, spin-polarised, 4 steps): 11 to 14 s each on 16 vCPUs (AMD EPYC).", "r²SCAN relaxation (8 atoms, 64 k-points, 6 steps): 19 s on 4 vCPUs (AMD EPYC).", "r²SCAN single point with band energies (8 atoms, 196 k-points, bands at 111 k-points): 8 s on 16 vCPUs (AMD EPYC).", "Together these used 17 vCPU-minutes."]}}